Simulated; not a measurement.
{"formula": "C12H14N2O4SZn", "space_group": "P-1", "property": "electric field gradients and quadrupole couplings", "method": {"name": "r²SCAN+rVV10", "program": "dft", "known_error": "In our tests on 74 crystals, 83 quadrupole couplings of various elements lay typically 10% from the measured ones, and within 25% four times in five, though small ones can be far off."}, "notes": ["The gradients are for atoms at rest. Vzz is the tensor's principal value of largest size. A coupling is the size of eQVzz/h, for the isotope's tabulated quadrupole moment Q (Stone, IAEA, INDC(NDS)-0833, 2021). A site's number counts its element's sites in the structure's order.", "Our tests had no ²H, and no ¹⁴N in a molecule. Where water or a CH₃, NH₃ or NH₄ group turns, a measured coupling is an average, and can be far smaller.", "The remaining notes are on the crystal's structure and ground state.", "In a crystal of molecules, the gap in r²SCAN+rVV10 was typically 35 to 45% narrower than by G₀W₀ in our tests."], "caution": "Some of these results are doubtful; see the notes after them.", "values": {"sites": {"N1": {"Vzz_1e21_V_per_m2": -6.72, "asymmetry": 0.01, "Vzz_axis": "at 59° to its shortest bond (to C)", "isotope": "14N", "quadrupole_coupling_size_MHz": 3.32, "highest_NQR_line_MHz": 2.5}, "N2": {"Vzz_1e21_V_per_m2": -6.29, "asymmetry": 0.01, "Vzz_axis": "at 58° to its shortest bond (to C)", "isotope": "14N", "quadrupole_coupling_size_MHz": 3.11, "highest_NQR_line_MHz": 2.34}, "H1": {"Vzz_1e21_V_per_m2": 2.87, "asymmetry": 0.07, "isotope": "2H", "quadrupole_coupling_size_MHz": 0.198, "highest_NQR_line_MHz": 0.152}, "H2": {"Vzz_1e21_V_per_m2": 2.63, "asymmetry": 0.08, "isotope": "2H", "quadrupole_coupling_size_MHz": 0.182, "highest_NQR_line_MHz": 0.14}, "H3": {"Vzz_1e21_V_per_m2": 2.74, "asymmetry": 0.03, "isotope": "2H", "quadrupole_coupling_size_MHz": 0.189, "highest_NQR_line_MHz": 0.143}, "H4": {"Vzz_1e21_V_per_m2": 3.64, "asymmetry": 0.12, "isotope": "2H", "quadrupole_coupling_size_MHz": 0.251, "highest_NQR_line_MHz": 0.196}, "H5": {"Vzz_1e21_V_per_m2": 2.78, "asymmetry": 0.04, "isotope": "2H", "quadrupole_coupling_size_MHz": 0.192, "highest_NQR_line_MHz": 0.146}, "H6": {"Vzz_1e21_V_per_m2": 2.76, "asymmetry": 0.04, "isotope": "2H", "quadrupole_coupling_size_MHz": 0.191, "highest_NQR_line_MHz": 0.145}, "H7": {"Vzz_1e21_V_per_m2": 2.84, "asymmetry": 0.05, "isotope": "2H", "quadrupole_coupling_size_MHz": 0.196, "highest_NQR_line_MHz": 0.149}, "H8": {"Vzz_1e21_V_per_m2": 2.82, "asymmetry": 0.07, "isotope": "2H", "quadrupole_coupling_size_MHz": 0.195, "highest_NQR_line_MHz": 0.15}, "H9": {"Vzz_1e21_V_per_m2": 3.71, "asymmetry": 0.11, "isotope": "2H", "quadrupole_coupling_size_MHz": 0.256, "highest_NQR_line_MHz": 0.2}, "H10": {"Vzz_1e21_V_per_m2": 2.69, "asymmetry": 0.04, "isotope": "2H", "quadrupole_coupling_size_MHz": 0.186, "highest_NQR_line_MHz": 0.142}, "H11": {"Vzz_1e21_V_per_m2": 2.76, "asymmetry": 0.08, "isotope": "2H", "quadrupole_coupling_size_MHz": 0.191, "highest_NQR_line_MHz": 0.147}, "H12": {"Vzz_1e21_V_per_m2": 2.73, "asymmetry": 0.03, "isotope": "2H", "quadrupole_coupling_size_MHz": 0.188, "highest_NQR_line_MHz": 0.143}, "H13": {"Vzz_1e21_V_per_m2": 2.77, "asymmetry": 0.11, "isotope": "2H", "quadrupole_coupling_size_MHz": 0.191, "highest_NQR_line_MHz": 0.149}, "H14": {"Vzz_1e21_V_per_m2": 2.66, "asymmetry": 0.06, "isotope": "2H", "quadrupole_coupling_size_MHz": 0.184, "highest_NQR_line_MHz": 0.141}, "Zn": {"Vzz_1e21_V_per_m2": -3.05, "asymmetry": 0.39, "isotope": "67Zn", "quadrupole_coupling_size_MHz": 8.99, "highest_NQR_line_MHz": 2.62}, "C1": {"Vzz_1e21_V_per_m2": 3.22, "asymmetry": 0.83}, "C2": {"Vzz_1e21_V_per_m2": 2.65, "asymmetry": 0.17}, "C3": {"Vzz_1e21_V_per_m2": 4.06, "asymmetry": 0.13}, "C4": {"Vzz_1e21_V_per_m2": 2.44, "asymmetry": 0.81}, "C5": {"Vzz_1e21_V_per_m2": 0.94, "asymmetry": 0.49}, "C6": {"Vzz_1e21_V_per_m2": 2.88, "asymmetry": 0.16}, "C7": {"Vzz_1e21_V_per_m2": 2.39, "asymmetry": 0.92}, "C8": {"Vzz_1e21_V_per_m2": 3.1, "asymmetry": 0.83}, "C9": {"Vzz_1e21_V_per_m2": 0.87, "asymmetry": 0.4}, "C10": {"Vzz_1e21_V_per_m2": 3.2, "asymmetry": 0.26}, "C11": {"Vzz_1e21_V_per_m2": 3.01, "asymmetry": 0.1}, "C12": {"Vzz_1e21_V_per_m2": 4.06, "asymmetry": 0.17}, "O1": {"Vzz_1e21_V_per_m2": 12.5, "asymmetry": 0.23, "isotope": "17O", "quadrupole_coupling_size_MHz": 7.72, "highest_NQR_line_MHz": 2.29}, "O2": {"Vzz_1e21_V_per_m2": 12.6, "asymmetry": 0.36, "isotope": "17O", "quadrupole_coupling_size_MHz": 7.79, "highest_NQR_line_MHz": 2.28}, "O3": {"Vzz_1e21_V_per_m2": 12.8, "asymmetry": 0.16, "isotope": "17O", "quadrupole_coupling_size_MHz": 7.95, "highest_NQR_line_MHz": 2.37}, "O4": {"Vzz_1e21_V_per_m2": -13.4, "asymmetry": 0.84, "isotope": "17O", "quadrupole_coupling_size_MHz": 8.31, "highest_NQR_line_MHz": 2.26}, "S": {"Vzz_1e21_V_per_m2": -21.1, "asymmetry": 0.02, "isotope": "33S", "quadrupole_coupling_size_MHz": 35.4, "highest_NQR_line_MHz": 17.7}}}, "structure": {"cell": {"a": 7.171, "b": 9.531, "c": 10.947, "alpha": 114.02, "beta": 96.45, "gamma": 105.31}, "sites": [["N", "2i", 0.0878, 0.3287, 0.3817], ["N", "2i", 0.2506, 0.4581, 0.6488], ["H", "2i", 0.0223, 0.7426, 0.9484], ["H", "2i", 0.1047, 0.8698, 0.7926], ["H", "2i", 0.1459, 0.6286, 0.1234], ["H", "2i", 0.1652, 0.1421, 0.7772], ["H", "2i", 0.2756, 0.0303, 0.009], ["H", "2i", 0.2285, 0.0268, 0.1649], ["H", "2i", 0.2301, 0.4698, 0.0231], ["H", "2i", 0.2711, 0.4317, 0.8255], ["H", "2i", 0.3065, 0.0563, 0.7196], ["H", "2i", 0.3982, 0.649, 0.1692], ["H", "2i", 0.394, 0.6782, 0.4046], ["H", "2i", 0.4233, 0.9655, 0.1022], ["H", "2i", 0.481, 0.7912, 0.6147], ["H", "2i", 0.5123, 0.7167, 0.9761], ["Zn", "2i", 0.0724, 0.2241, 0.5162], ["C", "2i", 0.0026, 0.2525, 0.2464], ["C", "2i", 0.0495, 0.324, 0.1612], ["C", "2i", 0.1918, 0.4802, 0.2167], ["C", "2i", 0.2232, 0.4802, 0.438], ["C", "2i", 0.2464, 0.561, 0.1279], ["C", "2i", 0.2798, 0.5584, 0.3581], ["C", "2i", 0.3078, 0.5551, 0.5884], ["C", "2i", 0.3219, 0.5169, 0.7842], ["C", "2i", 0.344, 0.0517, 0.1119], ["C", "2i", 0.4375, 0.7148, 0.6645], ["C", "2i", 0.4542, 0.6744, 0.8665], ["C", "2i", 0.4857, 0.2232, 0.194], ["O", "2i", 0.03, 0.826, 0.3174], ["O", "2i", 0.2225, 0.8955, 0.5362], ["O", "2i", 0.261, 0.1089, 0.4602], ["O", "2i", 0.2862, 0.1245, 0.8082], ["S", "2i", 0.2421, 0.9292, 0.4099]], "relaxed_in": "r²SCAN+rVV10", "starting_structure": "a measured one from the Crystallography Open Database"}, "ground_state": {"method": "r²SCAN+rVV10", "program": "dft", "energy_above_hull_meV_per_atom": 181, "magnetic_order": "none"}, "notes_on_the_results": {"notes": ["By Löwdin's projections, N1's p orbital along the axis of Vzz holds 1.59 electrons, and the two across it 1.21 each on average; N2's p orbital along the axis of Vzz holds 1.58 electrons, and the two across it 1.21 each on average. These counts move charge from anions to cations, so they compare only between sites with like neighbours, and to about 0.03 electron. In our tests such counts followed large changes of a gradient, but not always those of about 10%.", "Where the asymmetry is near 1, Vzz's sign and axis say little.", "The remaining notes are on the crystal's structure and ground state.", "Its volume ends 6% smaller than in the measured structure from which it began. The calculation leaves out thermal and zero-point expansion."]}, "run_times": {"this_property": ["r²SCAN+rVV10 single point with electric field gradients (68 atoms, 72 k-points): 44 s on 16 vCPUs (Intel Xeon).", "r²SCAN+rVV10 single point (68 atoms, 72 k-points): 39 s on 16 vCPUs (AMD EPYC).", "Together these used 22 vCPU-minutes."]}}